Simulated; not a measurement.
{"formula": "BaIrO3", "space_group": "Cmcm", "property": "magnetic ground state among collinear orders", "method": {"name": "r²SCAN", "program": "dft", "known_error": "On oxides and halides that come out as metals without a U in our tests, it told rightly whether a magnet has a net moment or is an antiferromagnet in 25 of 44, and gave moments to 32 of 38 that have no magnetic order. Its competing phases and elements may have used any of our builds. Put on one zero, their energies agreed within 0.13 meV per atom in nine of ten, but about one magnetic run in fifty ended in another state."}, "notes": ["The moments are spins alone, and a site's is that within a sphere whose radius is about 0.4 of its atom's shortest bond. That holds only a third to three quarters of a 4d or 5d ion's spin.", "A label such as O1 counts that element's sites, in the structure's order.", "The values with spin–orbit coupling rest on a further run, with no atom moved and the spins started along c. All the others leave it out.", "Without a U, r²SCAN can turn an insulating oxide or halide with moments into a metal.", "r²SCAN can give a metal moments that are too large, or that the real one lacks, and can choose the wrong order."], "caution": "Some of these results are doubtful; see the notes after them.", "values": {"magnetic_order": "antiferromagnetic", "kind_of_order_is_decided_in_this_method": false, "net_moment_μB_per_formula_unit": 0.0, "site_moments_μB": {"Ir": [0.37, -0.37], "O1": [0.19, -0.19, 0.0], "O2": [0.07, -0.07]}, "with_spin_orbit": {"sizes_of_spin_moments_μB": {"Ir": 0.0, "O": 0.0}}, "without_it_on_the_same_k_points": {"sizes_of_spin_moments_μB": {"Ir": 0.37, "O": {"from": 0.0, "to": 0.19}}}, "list_of_orders": [{"order": "the ground state's order (spins opposed in none of the Ir–Ir pairs at 3.29 Å, half at 3.83 Å and none at 5.60 Å)", "energy_meV_per_magnetic_atom": -1.9}, {"order": "spins opposed in none of the Ir–Ir pairs at 3.29 Å, half at 3.83 Å and all at 5.60 Å", "energy_meV_per_magnetic_atom": -0.4}, {"order": "parallel spins", "energy_meV_per_magnetic_atom": 0}, {"order": "spins opposed in none of the Ir–Ir pairs at 3.29 Å, none at 3.83 Å and all at 5.60 Å", "energy_meV_per_magnetic_atom": 0.2}, {"order": "spins opposed in none of the Ir–Ir pairs at 3.29 Å, all at 3.83 Å and all at 5.60 Å", "energy_meV_per_magnetic_atom": 12.2}]}, "measured": ["Measured on BaIrO3 (9-layer polytype, C2/m): saturation moment per atom 0.006 μB (5 K, magnetisation).", "Measured on BaIrO3 (9R, C2/m): saturation moment per atom 0.006 μB (single crystal, weak ferromagnetism, approximate, below Tc)."], "structure": {"cell": {"a": 3.29, "b": 10.733, "c": 7.642}, "sites": [["Ba", "4c", 0, 0.2482, 0.25], ["Ir", "4a", 0, 0, 0], ["O", "4c", 0, 0.9455, 0.25], ["O", "8f", 0, 0.3879, 0.5402]], "relaxed_in": "r²SCAN", "starting_structure": "a calculated one from the Alexandria database"}, "ground_state": {"method": "r²SCAN", "program": "dft", "energy_above_hull_meV_per_atom": 76}, "notes_on_the_results": {"notes": ["By their coarse meshes of k-points, the list's energies can be several meV off.", "The crystal lies 76 meV per atom above another structure of this formula, one from our own calculations in space group Pnma.", "Another structure of this formula, a measured one (COD 4124001) in space group C2/m, lies 65 meV per atom below the crystal.", "The magnetic order is undecided, since the lowest states are too close to rank with confidence. One of them has a net moment of 0.9 μB per formula unit, and the values are for another. Spins are parallel out to 3.29 Å, and opposed in half of the Ir–Ir pairs at 3.82 Å and in half at 5.04 Å. The spins form (001) layers 3.8 Å apart, two up and two down. The pairs that O bridges at over 140° are Ir–O–Ir at 3.82 Å (146°), half opposed.", "This is the lowest state found from 12 collinear starts. The list's distances and energies, per Ir, are from rougher runs with fewer k-points, on the structure relaxed from parallel spins. With the two compared states relaxed and with the full k-points, this state lies 2.3 meV per Ir below parallel spins. The list leaves out further states, from +12.3 up.", "The moments vanish in a run with spin–orbit coupling, so the magnetic order that is given may exist only without it."]}}